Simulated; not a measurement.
{"formula": "Mn2Am2O7", "space_group": "Fd-3m", "property": "orbital make-up of the electronic states", "method": {"name": "r²SCAN+U (U = 1.7 eV on Mn), with Löwdin's projections of the states", "program": "our DFT code", "known_error": "In our tests on eleven compounds of Cr to Ni, VASP's U, which acts on other orbitals than our DFT code's, gave the d states 1 to 9 points more of the valence edge, in one made the lowest empty state another band's, and moved the d states' centre up by up to 0.4 eV and the anion's p down by up to 0.6 in the five where those were compared, while another choice of orbitals often changes a share by 10 to 60% of itself."}, "notes": ["Our DFT code projects the states on free atoms' orbitals, made orthogonal by Löwdin's method, and our own script averages over energy, so counts and shares are approximate.", "A shell's centre is the mean energy of the middle 80% of its filled states, over all its element's atoms, and its marks are the means around their 10% and 90% points. Its count includes its share of the bonds, so a formally empty shell has one too.", "What a shell has below the lowest energy that is counted, as in the 2s bands of N, O and F, is left out, so its count can be short.", "Energies are from the Fermi level, and states are counted down to −12 eV. A shell may have gaps between its marks, so its centre is a mean and needn't be a level. Weight in a distant band can pull a mark far out, and the centre too.", "The U lowers the filled states of the shell that it acts on and raises the empty ones, so these figures depend on its size.", "In reality the 5f states of Am are much changed by spin–orbit coupling and by correlation, which are left out, so their figures are only a rough guide.", "Densities of states are of both spins, and are converged to about 5%, except beside narrow peaks and in dips. Those at the Fermi level are averaged over about 0.1 eV, so beside a steep edge they take in its tail.", "The rest of the states lies in shells that aren't named, such as most elements' outer s, or in no orbital, as between the atoms. Most metals' empty p shells aren't projected on, so their neighbours' counts and shares take in part of that weight.", "The d shell of Am is wide enough to take in part of the neighbours' states, so its weight in the filled states and at the Fermi level can be too high.", "The remaining notes are on the crystal's structure and ground state.", "Nearly all the compounds of Am from which the hull is built are copies of like elements' compounds, so a missing competing phase is likelier than usual.", "A partly filled 5f shell has several states in r²SCAN, and a calculation can end in one that is up to 0.1 eV per atom above the lowest, with another gap and another ranking of the magnetic orders. In our tests against measurement, r²SCAN bound trivalent americium too weakly, by about 0.8 eV for each Am atom, and tetravalent by 0.4. So it can make americium divalent where it really isn't.", "The ground state's moments on americium are the spins alone, without the orbital moments that spin–orbit coupling brings. In trivalent americium, the usual kind, the orbital moment cancels the spin, so americium may really have no moment.", "r²SCAN puts the filled 5f levels of americium too high and the empty ones too low, which can close a gap, and then makes its magnetic order unreliable.", "r²SCAN+U can choose the wrong magnetic order, or give one to a crystal that really has none."], "caution": "The crystal's structure or ground state is in some doubt; see the notes after the results.", "values": {"filled_shells": {"Mn 3d": {"electrons_per_atom": 4.8, "centre_eV": -4.73, "lower_mark_eV": -6.5, "upper_mark_eV": -2.1}, "Am 6d": {"electrons_per_atom": 1.2, "centre_eV": -4.9, "lower_mark_eV": -6.7, "upper_mark_eV": -2.2}, "Am 5f": {"electrons_per_atom": 6.1, "centre_eV": -1.35, "lower_mark_eV": -3.3, "upper_mark_eV": -0.6}, "O 2p": {"electrons_per_atom": 4.8, "centre_eV": -4.15, "lower_mark_eV": -6.4, "upper_mark_eV": -2.2}}, "states_at_the_fermi_level_per_eV_per_atom": 0.44, "mean_states_per_eV_per_atom_in_ranges_from_the_fermi_level": {"−1.5 to 0 eV": 0.58, "−0.3 to 0 eV": 0.41, "0 to 0.3 eV": 0.48, "0 to 1.5 eV": 0.3}, "shares_at_the_fermi_level_percent": {"Am 5f": 56, "O 2p": 22, "Mn 3d": 15, "Am 6d": 3, "the rest": 5}, "states_at_the_fermi_level_per_eV_per_atom_of_its_element": {"Mn 3d": 0.37, "Am 6d": 0.067, "Am 5f": 1.35, "O 2p": 0.15}}, "structure": {"origin_choice": 2, "cell": {"a": 10.127}, "sites": [["Mn", "16c", 0, 0, 0], ["Am", "16d", 0.5, 0.5, 0.5], ["O", "8b", 0.375, 0.375, 0.375], ["O", "48f", 0.332, 0.125, 0.125]], "relaxed_in": "r²SCAN+U (U = 1.7 eV on Mn)", "starting_structure": "a guess, made by putting other elements into another crystal's structure, with its cell estimated from like compounds, by learned potentials and a fit to DFT's volumes"}, "ground_state": {"method": "r²SCAN+U", "program": "our DFT code", "energy_above_hull_meV_per_atom": 46, "magnetic_order": "ferromagnetic"}, "notes_on_the_results": {"notes": ["Within 1.5 eV of the Fermi level the density of states, per eV and atom and averaged over about 0.1 eV, is highest (1.03) at −1.10 eV. It stays above half of that from −1.33 to −0.68 eV. Within 1.5 eV of the Fermi level it is lowest (0.12) at +1.45 eV.", "The remaining notes are on the crystal's structure and ground state.", "The Mn ions lie on a symmetry axis and, by a rough count from the net moment, may have their d level partly filled, and no run started from a Jahn–Teller distortion that alternates from ion to ion. So r²SCAN+U could have missed a gap that needs such a distortion, or an order of the orbitals or charges.", "The electrons with a U may settle in several states, and this is the lowest that a search found in this cell.", "The crystal comes out as a metal with its U, which suits insulators: a U favours moments, and an order of charges or orbitals that would open a gap can be missed."]}, "run_times": {"this_property": ["Our DFT code, r²SCAN+U single point with density of states (22 atoms, 6×6×6 k-mesh, 11×11×11 k-mesh for the density of states, spin-polarised): 64 s on 16 vCPUs (Intel Xeon)."]}}